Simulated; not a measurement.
{"formula": "K2Pa2S5", "space_group": "Cmce", "property": "effective masses", "method": {"name": "r²SCAN+rVV10 without spin–orbit coupling or phonons, as the bare bands' conductivity masses, averaged over each edge's carriers at 300 K", "program": "The DFT code and BoltzTraP2 26.3.1"}, "notes": ["A carrier's mass is the harmonic mean over directions.", "The distance to the next band is the least at one k-point, among the states within 0.1 eV of the edge.", "A density-of-states mass is that of one band with both spins which would hold as many carriers.", "The moments are held in their order, which a real crystal may have lost at 300 K. Another order, even of nearly the same energy, can halve or double a heavy mass.", "Values are capped at 50 mₑ. A heavier mass is only rough, and the interpolation's noise can make it far too light.", "In reality an actinide's 5f bands are much changed by spin–orbit coupling and by correlation, which are left out, so the figures for any edge that is made of them are only a rough guide.", "Coordinates of k are in the reciprocal axes of the conventional cell.", "The remaining notes are on the crystal's structure and ground state.", "Few compounds of Pa have been made, so a missing competing phase is likelier than usual.", "A partly filled 5f shell has several states in r²SCAN, and a calculation can end in one that is up to 0.1 eV per atom above the lowest, with another gap and another ranking of the magnetic orders.", "r²SCAN puts the filled 5f levels of protactinium too high and the empty ones too low, so the real gap may be much wider than r²SCAN's.", "The ground state's two gaps alone don't show whether spin–orbit coupling has inverted the bands.", "r²SCAN+rVV10 can choose the wrong magnetic order, or give one to a crystal that really has none."], "caution": "Some of these results are doubtful; see the notes after them.", "structure": {"cell": {"a": 15.268, "b": 7.602, "c": 7.606}, "sites": [["K", "8d", 0.2069, 0, 0], ["Pa", "8f", 0, 0.1594, 0.3405], ["S", "4a", 0, 0, 0], ["S", "16g", 0.114, 0.1468, 0.6465]], "relaxed_in": "r²SCAN+rVV10", "starting_structure": "a calculated one from the Alexandria database"}, "values": {"electron_mass_mₑ": 7.3, "electron_masses_by_direction_mₑ": {"along c": 5.1, "along b": 5.6, "along a": 31}, "electron_density_of_states_mass_mₑ": 8.4, "effective_density_of_conduction_states_at_300_K_per_cm3": 6.1e+20, "conduction_bottom_at": "near k = (0, 0.6, 0.4)", "distance_to_the_next_conduction_band_of_its_spin_eV": 0.0, "distance_to_the_conduction_bottom_of_the_other_spin_eV": 0.06, "hole_mass_mₑ": 4.7, "hole_masses_by_direction_mₑ": {"along c": 3.2, "along b": 3.2, "along a": "over 50"}, "hole_density_of_states_mass_mₑ": 3.0, "effective_density_of_valence_states_at_300_K_per_cm3": 1.3e+20, "valence_top_at": "zone-boundary point k = (1, 0, 0)", "distance_to_the_next_valence_band_of_its_spin_eV": 0.12, "distance_to_the_valence_top_of_the_other_spin_eV": 1.69}, "ground_state": {"method": "r²SCAN+rVV10", "program": "dft", "energy_above_hull_meV_per_atom": 0, "magnetic_order": "ferromagnetic", "kind_of_order_is_decided_in_this_method": false}, "notes_on_the_results": {"notes": ["Holes, whose edge lies at the zone-boundary point k = (1, 0, 0): 3.17 mₑ along c, 3.25 along b and 84 along a, with a harmonic mean of 4.72. Their density-of-states mass, that of one band with both spins which would hold as many carriers as all their valleys do, is 2.97 mₑ. At the edge's own wavevector, the next band of its spin lies 0.34 eV lower. Among the states within 0.1 eV of the edge, that vertical distance falls to about 0.12 eV. The other spin's edge lies about 1.69 eV lower.", "HSE06 puts the conduction bottom at zone-boundary point k = (1, 0, 0), so the electrons' masses may differ from these.", "HSE06 puts the valence top at Γ, so the holes' masses may differ from these.", "The gap of these bands, 0.12 eV, is well under HSE06's, 0.74, so their edges may be other states than the real ones, or have other shapes.", "The remaining notes are on the crystal's structure and ground state.", "The ground state's moments on protactinium are the spins alone, without the orbital moments that spin–orbit coupling brings. The real moments on protactinium, and their order, may be quite different, or they may vanish.", "The magnetic order is undecided, since the lowest states are too close to rank with confidence."], "on_the_method": {"known_error": "We have no test on magnets or on bands as narrow as its electrons' and holes', whose masses depend strongly on the functional, and whose real carriers often hop as small polarons."}}, "run_times": {"this_property": ["r²SCAN+rVV10 single point with band energies, 6 runs (18 atoms, 144 k-points, spin-polarised): from 19 s (bands at 1 k-point) to 80 s (bands at 320 k-points) on 16 vCPUs, summing to 4.9 min.", "BoltzTraP2, band interpolation and Boltzmann transport (18 atoms, 15 bands, 383 irreducible k-points): 6 s on 4 vCPUs (AMD EPYC).", "Together these used 79 vCPU-minutes."]}}